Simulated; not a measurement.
{"material": "β-Al₁.₅Ga₀.₅O₃/β-Al₁.₂₅In₀.₂₅Ga₀.₅O₃ on β-Al₁.₅Ga₀.₅O₃(010)", "family": "junctions of β-Ga₂O₃'s alloys", "design": {"substrate": "beta-Al1.5Ga0.5O3", "face": "010", "first": "beta-Al1.5Ga0.5O3", "second": "beta-Al1.25In0.25Ga0.5O3"}, "junction": "β-Al₁.₅Ga₀.₅O₃/β-Al₁.₂₅In₀.₂₅Ga₀.₅O₃ on β-Al₁.₅Ga₀.₅O₃(010)", "structure": "β-gallia", "substrate": "β-Al₁.₅Ga₀.₅O₃", "face": "(010)", "method": {"program": "dft", "version": "0.2.0 for most permittivities and relaxations of superlattices", "settings": "PAW at 520 eV. Each layer is relaxed in r²SCAN as a strained bulk crystal. Its band edges are those of a dielectric-dependent hybrid, which is PBE0 with its share of exact exchange set once to the inverse of the layer's electronic permittivity in r²SCAN. r²SCAN adds the shifts from a finer k-mesh and from spin–orbit coupling. The potentials at the atoms of an r²SCAN superlattice line up the two layers, whose middles are held while the interfaces relax, and the barriers are the mean of its two interfaces'."}, "check_against_measurements": {"summary": "The barrier for electrons was compared with 10 measured junctions of β-(Al,Ga)₂O₃ on β-Ga₂O₃ (Bhuiyan et al., 2020, 2021 and 2023; Wakabayashi et al., 2018), each a valence offset from photoemission plus measured gaps, with up to 52% Al, which was rounded to eighths. Its mean error was 0.07 eV in a value and 0.12 eV in a change between two junctions, but nine of the ten come from one laboratory and are uncertain by 0.15 to 0.2 eV, and four are on (100), which isn't offered here since its calculated value depends by up to 0.2 eV on where the alloy's cell is cut. The barrier for holes, on which the type of alignment rests, failed its check, and the face's effect, alloys with In or more Al, other substrates and the gaps are unchecked.", "properties": {"barrier for electrons": {"bar": "met", "least_change_taken_as_resolved": "0.2 eV"}}, "failed": {"barrier for holes": "an error in a change of 0.133 eV, against a bar of 0.06 and 0.125 for predicting no change"}}, "warnings": "An alloy is one small ordered cell, the interfaces are undoped, and the atoms don't vibrate. Whether a layer could be grown, or would relax its strain, separate or take another structure, is untested.", "definitions": "The barrier for electrons is the second layer's conduction edge less the first's, and that for holes is the first's valence edge less the second's. Of the four methods, the last is the result, and the only one that the check against measurements speaks of. The substrate only sets the lattice in the plane. Strain is positive under tension, against a lattice that in an alloy is interpolated linearly between calculated ones.", "barriers_from_the_first_layer_into_the_second_eV": {"r²SCAN": {"electrons": -0.814, "holes": 0.136}, "HSE06": {"electrons": -0.822, "holes": 0.115}, "dielectric-dependent hybrid": {"electrons": -0.888, "holes": 0.016}, "that hybrid with spin–orbit coupling": {"electrons": -0.888, "holes": 0.016}}, "calculated_alignment": "between straddling and staggered, as one barrier is under 0.1 eV", "layers": [{"material": "β-Al₁.₅Ga₀.₅O₃", "is_an_ordered_model_of_an_alloy": true, "strains_along_the_cell_vectors_in_the_plane_percent": [0.0, 0.0], "principal_strains_in_the_plane_percent": [0.0, 0.0], "strain_along_the_growth_percent": -0.4, "mean_bonds_A": {"Al–O": 1.926, "Al–O in tetrahedra": 1.77, "Ga–O in tetrahedra": 1.836}, "electronic_permittivity_r2scan": 3.15, "share_of_exact_exchange": 0.317, "orbitals_of_the_edges_r2scan": {"valence": {"O 2p": 0.98, "Al 3p": 0.01}, "conduction": {"O 2s": 0.3, "O 2p": 0.087, "Al 3s": 0.254, "Al 3p": 0.016, "Ga 4s": 0.34}}, "gap_eV": {"r²SCAN": 4.471, "HSE06": 5.606, "dielectric-dependent hybrid": 7.064, "that hybrid with spin–orbit coupling": 7.064}, "structure_before_relaxing_A": {"symbols": ["O", "O", "O", "O", "O", "O", "O", "O", "O", "O", "O", "O", "Al", "Al", "Al", "Al", "Al", "Al", "Ga", "Ga"], "cell": [[5.667, 0.0, 0.0], [-2.881247, 11.565508, 0.0], [0.0, 0.0, 2.942]], "positions": [[0.147964, 1.908309, 0.0], [2.692065, 2.000833, 0.0], [0.027321, 5.736492, 0.0], [2.758433, 5.829016, 0.0], [0.093688, 9.564675, 0.0], [2.637789, 9.657199, 0.0], [4.199056, 0.046262, 1.471], [1.534311, 3.781921, 1.471], [4.078412, 3.874445, 1.471], [-1.292659, 7.691063, 1.471], [1.251442, 7.783587, 1.471], [-1.413303, 11.519246, 1.471], [2.907938, 3.932273, 0.0], [-0.122185, 7.633235, 0.0], [1.318439, 1.850481, 1.471], [1.467315, 9.715027, 1.471], [4.245953, 1.040896, 0.0], [-1.4602, 10.524612, 0.0], [-0.019576, 4.741858, 1.471], [2.805329, 6.82365, 1.471]]}, "structure_after_relaxing_A": {"symbols": ["O", "O", "O", "O", "O", "O", "O", "O", "O", "O", "O", "O", "Al", "Al", "Al", "Al", "Al", "Al", "Ga", "Ga"], "cell": [[5.667, 0.0, 0.0], [-2.881247, 11.565508, 0.0], [0.0, 0.0, 2.930241]], "positions": [[0.162667, 1.8272, 0.0], [2.708492, 1.967221, 0.0], [0.027198, 5.819328, -0.0], [2.758555, 5.74618, 0.0], [0.077261, 9.598287, -0.0], [2.623086, 9.738308, -0.0], [4.198749, 0.071037, 1.465121], [1.543709, 3.716749, 1.465121], [4.049428, 3.843397, 1.465121], [-1.263675, 7.722111, 1.465121], [1.242045, 7.848759, 1.465121], [-1.412996, 11.494471, 1.465121], [2.879989, 3.889404, 0.0], [-0.094235, 7.676104, -0.0], [1.337631, 1.789571, 1.465121], [1.448122, 9.775937, 1.465121], [4.25369, 1.042102, -0.0], [-1.467937, 10.523406, 0.0], [-0.022983, 4.72872, 1.465121], [2.808737, 6.836788, 1.465121]]}}, {"material": "β-Al₁.₂₅In₀.₂₅Ga₀.₅O₃", "is_an_ordered_model_of_an_alloy": true, "strains_along_the_cell_vectors_in_the_plane_percent": [-1.32, -1.96], "principal_strains_in_the_plane_percent": [-2.31, -1.19], "strain_along_the_growth_percent": 0.96, "mean_bonds_A": {"In–O": 2.109, "Al–O": 1.936, "Al–O in tetrahedra": 1.77, "Ga–O in tetrahedra": 1.825}, "electronic_permittivity_r2scan": 3.29, "share_of_exact_exchange": 0.304, "orbitals_of_the_edges_r2scan": {"valence": {"O 2p": 0.976, "Al 3p": 0.013}, "conduction": {"O 2s": 0.283, "O 2p": 0.117, "In 5s": 0.16, "In 5p": 0.009, "Al 3s": 0.15, "Al 3p": 0.015, "Ga 4s": 0.26, "Ga 4p": 0.005}}, "gap_eV": {"r²SCAN": 3.794, "HSE06": 4.899, "dielectric-dependent hybrid": 6.191, "that hybrid with spin–orbit coupling": 6.192}, "structure_before_relaxing_A": {"symbols": ["O", "O", "O", "O", "O", "O", "O", "O", "O", "O", "O", "O", "In", "Al", "Al", "Al", "Al", "Al", "Ga", "Ga"], "cell": [[5.667, 0.0, 0.0], [-2.881247, 11.565508, 0.0], [0.0, 0.0, 3.036986]], "positions": [[0.147964, 1.908309, 0.0], [2.692065, 2.000833, 0.0], [0.027321, 5.736492, 0.0], [2.758433, 5.829016, 0.0], [0.093688, 9.564675, 0.0], [2.637789, 9.657199, 0.0], [4.199056, 0.046262, 1.518493], [1.534311, 3.781921, 1.518493], [4.078412, 3.874445, 1.518493], [-1.292659, 7.691063, 1.518493], [1.251442, 7.783587, 1.518493], [-1.413303, 11.519246, 1.518493], [2.907938, 3.932273, 0.0], [-0.122185, 7.633235, 0.0], [1.318439, 1.850481, 1.518493], [1.467315, 9.715027, 1.518493], [4.245953, 1.040896, 0.0], [-1.4602, 10.524612, 0.0], [-0.019576, 4.741858, 1.518493], [2.805329, 6.82365, 1.518493]]}, "structure_after_relaxing_A": {"symbols": ["O", "O", "O", "O", "O", "O", "O", "O", "O", "O", "O", "O", "In", "Al", "Al", "Al", "Al", "Al", "Ga", "Ga"], "cell": [[5.667, 0.0, 0.0], [-2.881247, 11.565508, 0.0], [0.0, 0.0, 3.033758]], "positions": [[0.123915, 1.687337, 0.0], [2.633122, 1.764295, 0.0], [0.070301, 5.893483, 0.0], [2.793385, 6.003473, 0.0], [0.079698, 9.62799, 0.0], [2.6028, 9.700727, 0.0], [4.185514, 0.024905, 1.516879], [1.414243, 3.631266, 1.516879], [4.283816, 3.780042, 1.516879], [-1.202621, 7.804033, 1.516879], [1.225065, 7.909658, 1.516879], [-1.467258, 11.39781, 1.516879], [2.90569, 3.906092, 0.0], [-0.075292, 7.750068, 0.0], [1.243882, 1.676799, 1.516879], [1.441167, 9.780792, 1.516879], [4.210046, 0.92909, 0.0], [-1.491222, 10.500717, 0.0], [0.042846, 4.861258, 1.516879], [2.838435, 7.025245, 1.516879]]}}], "superlattice": {"thicknesses_A": {"β-Al₁.₂₅In₀.₂₅Ga₀.₅O₃": 10.6, "β-Al₁.₅Ga₀.₅O₃": 10.3}, "atoms_held": [2, 5, 9, 12, 16, 19, 22, 25, 29, 32, 36, 39, 44, 47, 50, 53, 58, 61, 64, 67, 71, 74, 78, 81, 85, 88, 93, 96, 100, 103, 107, 110, 113, 116, 121, 124, 127, 130, 135, 138], "structure_before_relaxing_A": {"symbols": ["O", "O", "O", "O", "O", "O", "O", "O", "O", "O", "O", "O", "O", "O", "O", "O", "O", "O", "O", "O", "O", "O", "O", "O", "O", "O", "O", "O", "O", "O", "O", "O", "O", "O", "O", "O", "O", "O", "O", "O", "O", "O", "In", "In", "In", "In", "Al", "Al", "Al", "Al", "Al", "Al", "Al", "Al", "Al", "Al", "Al", "Al", "Al", "Al", "Al", "Al", "Al", "Ga", "Ga", "Ga", "Ga", "Ga", "Ga", "Ga", "O", "O", "O", "O", "O", "O", "O", "O", "O", "O", "O", "O", "O", "O", "O", "O", "O", "O", "O", "O", "O", "O", "O", "O", "O", "O", "O", "O", "O", "O", "O", "O", "O", "O", "O", "O", "O", "O", "O", "O", "O", "O", "Al", "Al", "Al", "Al", "Al", "Al", "Al", "Al", "Al", "Al", "Al", "Al", "Al", "Al", "Al", "Al", "Al", "Al", "Al", "Al", "Al", "Ga", "Ga", "Ga", "Ga", "Ga", "Ga", "Ga"], "cell": [[5.667, 0.0, 0.0], [-2.881247, 11.565508, 0.0], [0.0, 0.0, 20.873997]], "positions": [[0.123915, 1.687337, 0.0], [0.123915, 1.687337, 3.033758], [0.123915, 1.687337, 6.067516], [0.123915, 1.687337, 9.101274], [2.633122, 1.764295, 3.033758], [2.633122, 1.764295, 6.067516], [2.633122, 1.764295, 9.101274], [0.070301, 5.893483, 0.0], [0.070301, 5.893483, 3.033758], [0.070301, 5.893483, 6.067516], [0.070301, 5.893483, 9.101274], [2.793385, 6.003473, 3.033758], [2.793385, 6.003473, 6.067516], [2.793385, 6.003473, 9.101274], [0.079698, 9.62799, 0.0], [0.079698, 9.62799, 3.033758], [0.079698, 9.62799, 6.067516], [0.079698, 9.62799, 9.101274], [2.6028, 9.700727, 3.033758], [2.6028, 9.700727, 6.067516], [2.6028, 9.700727, 9.101274], [4.185514, 0.024905, 1.516879], [4.185514, 0.024905, 4.550637], [4.185514, 0.024905, 7.584395], [1.414243, 3.631266, 1.516879], [1.414243, 3.631266, 4.550637], [1.414243, 3.631266, 7.584395], [1.414243, 3.631266, 10.618153], [4.283816, 3.780042, 1.516879], [4.283816, 3.780042, 4.550637], [4.283816, 3.780042, 7.584395], [-1.202621, 7.804033, 1.516879], [-1.202621, 7.804033, 4.550637], [-1.202621, 7.804033, 7.584395], [-1.202621, 7.804033, 10.618153], [1.225065, 7.909658, 1.516879], [1.225065, 7.909658, 4.550637], [1.225065, 7.909658, 7.584395], [-1.467258, 11.39781, 1.516879], [-1.467258, 11.39781, 4.550637], [-1.467258, 11.39781, 7.584395], [-1.467258, 11.39781, 10.618153], [2.90569, 3.906092, 0.0], [2.90569, 3.906092, 3.033758], [2.90569, 3.906092, 6.067516], [2.90569, 3.906092, 9.101274], [-0.075292, 7.750068, 3.033758], [-0.075292, 7.750068, 6.067516], [-0.075292, 7.750068, 9.101274], [1.243882, 1.676799, 1.516879], [1.243882, 1.676799, 4.550637], [1.243882, 1.676799, 7.584395], [1.441167, 9.780792, 1.516879], [1.441167, 9.780792, 4.550637], [1.441167, 9.780792, 7.584395], [1.441167, 9.780792, 10.618153], [4.210046, 0.92909, 0.0], [4.210046, 0.92909, 3.033758], [4.210046, 0.92909, 6.067516], [4.210046, 0.92909, 9.101274], [-1.491222, 10.500717, 3.033758], [-1.491222, 10.500717, 6.067516], [-1.491222, 10.500717, 9.101274], [0.042846, 4.861258, 1.516879], [0.042846, 4.861258, 4.550637], [0.042846, 4.861258, 7.584395], [2.838435, 7.025245, 1.516879], [2.838435, 7.025245, 4.550637], [2.838435, 7.025245, 7.584395], [2.838435, 7.025245, 10.618153], [0.162667, 1.8272, 12.083273], [0.162667, 1.8272, 15.013514], [0.162667, 1.8272, 17.943755], [2.708492, 1.967221, 12.083273], [2.708492, 1.967221, 15.013514], [2.708492, 1.967221, 17.943755], [2.708492, 1.967221, -0.0], [0.027198, 5.819328, 12.083273], [0.027198, 5.819328, 15.013514], [0.027198, 5.819328, 17.943755], [2.758555, 5.74618, 12.083273], [2.758555, 5.74618, 15.013514], [2.758555, 5.74618, 17.943755], [2.758555, 5.74618, -0.0], [0.077261, 9.598287, 12.083273], [0.077261, 9.598287, 15.013514], [0.077261, 9.598287, 17.943755], [2.623086, 9.738308, 12.083273], [2.623086, 9.738308, 15.013514], [2.623086, 9.738308, 17.943755], [2.623086, 9.738308, -0.0], [4.198749, 0.071037, 10.618153], [4.198749, 0.071037, 13.548394], [4.198749, 0.071037, 16.478635], [4.198749, 0.071037, 19.408876], [1.543709, 3.716749, 13.548394], [1.543709, 3.716749, 16.478635], [1.543709, 3.716749, 19.408876], [4.049428, 3.843397, 10.618153], [4.049428, 3.843397, 13.548394], [4.049428, 3.843397, 16.478635], [4.049428, 3.843397, 19.408876], [-1.263675, 7.722111, 13.548394], [-1.263675, 7.722111, 16.478635], [-1.263675, 7.722111, 19.408876], [1.242045, 7.848759, 10.618153], [1.242045, 7.848759, 13.548394], [1.242045, 7.848759, 16.478635], [1.242045, 7.848759, 19.408876], [-1.412996, 11.494471, 13.548394], [-1.412996, 11.494471, 16.478635], [-1.412996, 11.494471, 19.408876], [2.879989, 3.889404, 12.083273], [2.879989, 3.889404, 15.013514], [2.879989, 3.889404, 17.943755], [-0.094235, 7.676104, 12.083273], [-0.094235, 7.676104, 15.013514], [-0.094235, 7.676104, 17.943755], [-0.094235, 7.676104, -0.0], [1.337631, 1.789571, 10.618153], [1.337631, 1.789571, 13.548394], [1.337631, 1.789571, 16.478635], [1.337631, 1.789571, 19.408876], [1.448122, 9.775937, 13.548394], [1.448122, 9.775937, 16.478635], [1.448122, 9.775937, 19.408876], [4.25369, 1.042102, 12.083273], [4.25369, 1.042102, 15.013514], [4.25369, 1.042102, 17.943755], [-1.467937, 10.523406, 12.083273], [-1.467937, 10.523406, 15.013514], [-1.467937, 10.523406, 17.943755], [-1.467937, 10.523406, -0.0], [-0.022983, 4.72872, 10.618153], [-0.022983, 4.72872, 13.548394], [-0.022983, 4.72872, 16.478635], [-0.022983, 4.72872, 19.408876], [2.808737, 6.836788, 13.548394], [2.808737, 6.836788, 16.478635], [2.808737, 6.836788, 19.408876]]}, "structure_after_relaxing_A": {"symbols": ["O", "O", "O", "O", "O", "O", "O", "O", "O", "O", "O", "O", "O", "O", "O", "O", "O", "O", "O", "O", "O", "O", "O", "O", "O", "O", "O", "O", "O", "O", "O", "O", "O", "O", "O", "O", "O", "O", "O", "O", "O", "O", "In", "In", "In", "In", "Al", "Al", "Al", "Al", "Al", "Al", "Al", "Al", "Al", "Al", "Al", "Al", "Al", "Al", "Al", "Al", "Al", "Ga", "Ga", "Ga", "Ga", "Ga", "Ga", "Ga", "O", "O", "O", "O", "O", "O", "O", "O", "O", "O", "O", "O", "O", "O", "O", "O", "O", "O", "O", "O", "O", "O", "O", "O", "O", "O", "O", "O", "O", "O", "O", "O", "O", "O", "O", "O", "O", "O", "O", "O", "O", "O", "Al", "Al", "Al", "Al", "Al", "Al", "Al", "Al", "Al", "Al", "Al", "Al", "Al", "Al", "Al", "Al", "Al", "Al", "Al", "Al", "Al", "Ga", "Ga", "Ga", "Ga", "Ga", "Ga", "Ga"], "cell": [[5.667, 0.0, 0.0], [-2.881247, 11.565508, 0.0], [0.0, 0.0, 20.873997]], "positions": [[0.12999, 1.752002, 0.026104], [0.122844, 1.702153, 3.045714], [0.123915, 1.687337, 6.067516], [0.128129, 1.747179, 9.099805], [2.632664, 1.77027, 3.048565], [2.633122, 1.764295, 6.067516], [2.646105, 1.786569, 9.096202], [0.034737, 5.849079, 0.010668], [0.067975, 5.891162, 3.039034], [0.070301, 5.893483, 6.067516], [0.034673, 5.841736, 9.114647], [2.792908, 5.998544, 3.049398], [2.793385, 6.003473, 6.067516], [2.768146, 5.982523, 9.056444], [0.080124, 9.619343, 0.02765], [0.082752, 9.632114, 3.042075], [0.079698, 9.62799, 6.067516], [0.077496, 9.614958, 9.101703], [2.606599, 9.694797, 3.042915], [2.6028, 9.700727, 6.067516], [2.606505, 9.715082, 9.083145], [4.192105, 0.032178, 1.539714], [4.185514, 0.024905, 4.550637], [4.188834, 0.027969, 7.583708], [1.434211, 3.63682, 1.516684], [1.414243, 3.631266, 4.550637], [1.43298, 3.63478, 7.599892], [1.489989, 3.674802, 10.728395], [4.293468, 3.756912, 1.509984], [4.283816, 3.780042, 4.550637], [4.281272, 3.7691, 7.601492], [-1.20214, 7.805532, 1.540254], [-1.202621, 7.804033, 4.550637], [-1.200639, 7.79904, 7.5811], [-1.238078, 7.760256, 10.591729], [1.217993, 7.904993, 1.538738], [1.225065, 7.909658, 4.550637], [1.219821, 7.904666, 7.582397], [-1.463919, 11.417637, 1.539634], [-1.467258, 11.39781, 4.550637], [-1.463605, 11.412694, 7.57959], [-1.440085, 11.443352, 10.582842], [2.933359, 3.918925, -0.02465], [2.91331, 3.910731, 3.02913], [2.90569, 3.906092, 6.067516], [2.934233, 3.914196, 9.152301], [-0.072406, 7.748437, 3.043594], [-0.075292, 7.750068, 6.067516], [-0.084281, 7.717605, 9.101105], [1.255742, 1.699107, 1.542179], [1.243882, 1.676799, 4.550637], [1.253325, 1.696646, 7.574826], [1.436142, 9.781963, 1.53782], [1.441167, 9.780792, 4.550637], [1.438696, 9.777821, 7.582566], [1.442882, 9.775421, 10.585951], [4.229051, 0.956241, 0.043584], [4.2113, 0.942247, 3.048187], [4.210046, 0.92909, 6.067516], [4.227139, 0.948466, 9.085028], [-1.490212, 10.498854, 3.041847], [-1.491222, 10.500717, 6.067516], [-1.483456, 10.506339, 9.087477], [0.051576, 4.844799, 1.535392], [0.042846, 4.861258, 4.550637], [0.048885, 4.8468, 7.577513], [2.837123, 7.039551, 1.550275], [2.838435, 7.025245, 4.550637], [2.837337, 7.031237, 7.573197], [2.819325, 6.924206, 10.613367], [0.164022, 1.762577, 12.078555], [0.162667, 1.8272, 15.013514], [0.164281, 1.774498, 17.936781], [2.703912, 1.942108, 12.088232], [2.708492, 1.967221, 15.013514], [2.701014, 1.944504, 17.939165], [2.646554, 1.789396, 0.034742], [0.049002, 5.864894, 12.094319], [0.027198, 5.819328, 15.013514], [0.050798, 5.864578, 17.916791], [2.762596, 5.765852, 12.044384], [2.758555, 5.74618, 15.013514], [2.76436, 5.768717, 17.973724], [2.769003, 5.985003, 0.074762], [0.075968, 9.604682, 12.081006], [0.077261, 9.598287, 15.013514], [0.078629, 9.607959, 17.93163], [2.614884, 9.720568, 12.06511], [2.623086, 9.738308, 15.013514], [2.620995, 9.719289, 17.948435], [2.608647, 9.712326, 0.045214], [4.191747, 0.044695, 10.59514], [4.19682, 0.064515, 13.548134], [4.198749, 0.071037, 16.478635], [4.194989, 0.046888, 19.413877], [1.538903, 3.717133, 13.554934], [1.543709, 3.716749, 16.478635], [1.490163, 3.680724, 19.283814], [4.16425, 3.815585, 10.815955], [4.04914, 3.857278, 13.578838], [4.049428, 3.843397, 16.478635], [4.168959, 3.812544, 19.202172], [-1.268319, 7.726396, 13.544513], [-1.263675, 7.722111, 16.478635], [-1.237891, 7.767362, 19.41732], [1.230743, 7.877325, 10.591762], [1.243829, 7.85397, 13.547823], [1.242045, 7.848759, 16.478635], [1.230682, 7.880704, 19.417245], [-1.415487, 11.477206, 13.540722], [-1.412996, 11.494471, 16.478635], [-1.439027, 11.44657, 19.424765], [2.875148, 3.875964, 12.139566], [2.879989, 3.889404, 15.013514], [2.873297, 3.880339, 17.890539], [-0.091453, 7.706172, 12.081062], [-0.094235, 7.676104, 15.013514], [-0.087932, 7.704691, 17.934868], [-0.082294, 7.722042, 0.026201], [1.293802, 1.72938, 10.589525], [1.333655, 1.768273, 13.53972], [1.337631, 1.789571, 16.478635], [1.298273, 1.731454, 19.416369], [1.447981, 9.777347, 13.54704], [1.448122, 9.775937, 16.478635], [1.444334, 9.779672, 19.421506], [4.242402, 1.017359, 12.066822], [4.25369, 1.042102, 15.013514], [4.244176, 1.030151, 17.950894], [-1.478488, 10.510034, 12.069635], [-1.467937, 10.523406, 15.013514], [-1.475101, 10.516092, 17.940396], [-1.483052, 10.505276, 0.038285], [0.014537, 4.787579, 10.629653], [-0.025045, 4.741074, 13.540272], [-0.022983, 4.72872, 16.478635], [0.014346, 4.789281, 19.377374], [2.806329, 6.833706, 13.538981], [2.808737, 6.836788, 16.478635], [2.820365, 6.932186, 19.396161]]}}, "run_times": ["r²SCAN relaxation of a strained layer in the DFT code, 2 runs (20 atoms): 22 to 61 s each on 16 vCPUs (AMD EPYC).", "r²SCAN bands and permittivity of a strained layer in the DFT code, 2 runs (20 atoms): 74 to 127 s each on 16 vCPUs (AMD EPYC).", "r²SCAN, HSE06, dielectric-dependent hybrid and spin–orbit levels of a strained layer in the DFT code, 2 runs (20 atoms): 78 to 122 s each on 16 vCPUs (AMD EPYC).", "r²SCAN relaxation of the superlattice (140 atoms): 275 s on 16 vCPUs (Intel Xeon)."]}